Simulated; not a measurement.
{"formula": "HfZr2PdCu2Al3", "space_group": "Amm2", "property": "Bader charges", "method": {"name": "r²SCAN, with Bader's analysis of the density", "program": "our DFT code", "known_error": "In our tests on over 100 crystals, our DFT code's and VASP's mean charges of an element differed by 0.01 e in the median, and by about 0.3 e at most, in perchlorates, where our DFT code's match a calculation with all the electrons."}, "notes": ["A Bader charge is not an oxidation state: in a salt it's usually smaller, and in an alloy it also counts how the atoms share the space.", "Our own script averages the atoms' charges, and gives any maximum of the density on a bond between two like atoms of a non-metal or metalloid to those atoms.", "Electrons between the atoms, as in an electride, count as an atom's unless the density has a maximum there.", "The values leave out spin–orbit coupling."], "values": {"mean_charges_e": {"Hf": 1.49, "Zr": 1.49, "Pd": -3.16, "Cu": -2.24, "Al": 1.06}, "mean_basin_volumes_Å3": {"Hf": 15.3, "Zr": 15.0, "Pd": 28.5, "Cu": 22.5, "Al": 10.7}}, "structure": {"cell": {"a": 4.048, "b": 11.318, "c": 6.585}, "sites": [["Hf", "2a", 0, 0, 0], ["Zr", "4d", 0, 0.2115, 0.3662], ["Pd", "2a", 0, 0, 0.5827], ["Cu", "4e", 0.5, 0.1648, 0.0761], ["Al", "2b", 0.5, 0, 0.3284], ["Al", "4e", 0.5, 0.1254, 0.7016]], "relaxed_in": "r²SCAN", "starting_structure": "a calculated one from the Open Quantum Materials Database"}, "ground_state": {"method": "r²SCAN", "program": "our DFT code", "energy_above_hull_meV_per_atom": 0, "magnetic_order": "none"}, "run_times": {"this_property": ["Our DFT code, r²SCAN single point with Bader charges (9 atoms, 576 k-points): 64 s on 4 vCPUs (AMD EPYC)."]}}